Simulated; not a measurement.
{"formula": "Ag3Mg2RuO6", "space_group": "C2/m", "property": "orbital make-up of the electronic states", "method": {"name": "r²SCAN, with Löwdin's projections of the states", "program": "our DFT code", "known_error": "In our tests on 61 crystals, our DFT code and VASP agreed within 0.05 eV on a centre and 1 point on a share nine times in ten, but another choice of orbitals often changes a share by 10 to 60% of itself, and typically moves a centre by 0.1 eV, or by 0.3 for an early metal's d and 0.7 for a metal's p."}, "notes": ["Our DFT code projects the states on free atoms' orbitals, made orthogonal by Löwdin's method, and our own script averages over energy, so counts and shares are approximate.", "A shell's centre is the mean energy of the middle 80% of its filled states, over all its element's atoms, and its marks are the means around their 10% and 90% points. Its count includes its share of the bonds, so a formally empty shell has one too.", "What a shell has below the lowest energy that is counted, as in the 2s bands of N, O and F, is left out, so its count can be short.", "Energies are from the valence-band top, and states are counted down to −12 eV. A shell may have gaps between its marks, so its centre is a mean and needn't be a level. Weight in a distant band can pull a mark far out, and the centre too.", "The shares of the highest filled and the lowest empty state are means over any states that are degenerate with them. Those within 0.3 eV can differ, since a flatter band nearby can outweigh that state.", "The rest of the states lies in shells that aren't named, such as most elements' outer s, or in no orbital, as between the atoms. Most metals' empty p shells aren't projected on, so their neighbours' counts and shares take in part of that weight.", "The remaining notes are on the crystal's structure and ground state.", "r²SCAN can choose the wrong magnetic order, or give one to a crystal that really has none."], "caution": "The crystal's structure or ground state is in some doubt; see the notes after the results.", "values": {"filled_shells": {"Ag 4d": {"electrons_per_atom": 9.9, "centre_eV": -2.76, "lower_mark_eV": -4.3, "upper_mark_eV": -1.2}, "Ru 4d": {"electrons_per_atom": 5.6, "centre_eV": -4.48, "lower_mark_eV": -6.5, "upper_mark_eV": -0.8}, "O 2p": {"electrons_per_atom": 5.1, "centre_eV": -3.29, "lower_mark_eV": -5.9, "upper_mark_eV": -0.9}}, "shares_within_0.3_eV_of_the_valence_band_top_percent": {"O 2p": 55, "Ag 4d": 32, "Ru 4d": 10, "the rest": 3}, "shares_within_0.3_eV_of_the_conduction_band_bottom_percent": {"Ru 4d": 60, "O 2p": 25, "Ag 4d": 3, "the rest": 12}, "shares_of_the_highest_filled_state_percent": {"O 2p": 58, "Ag 4d": 32, "Ru 4d": 8, "the rest": 2}, "shares_of_the_lowest_empty_state_percent": {"Ru 4d": 68, "O 2p": 18, "Ag 4d": 1, "the rest": 13}}, "structure": {"cell": {"a": 5.283, "b": 8.993, "c": 6.422, "beta": 113.26}, "sites": [["Ag", "2a", 0, 0, 0], ["Ag", "4g", 0, 0.3306, 0], ["Mg", "4h", 0, 0.3341, 0.5], ["Ru", "2c", 0, 0, 0.5], ["O", "4i", 0.4003, 0, 0.6832], ["O", "8j", 0.0752, 0.1587, 0.3218]], "relaxed_in": "r²SCAN", "starting_structure": "a calculated one from the Alexandria database"}, "ground_state": {"method": "r²SCAN", "program": "our DFT code", "energy_above_hull_meV_per_atom": 24, "magnetic_order": "antiferromagnetic"}, "notes_on_the_results": {"notes": ["The remaining notes are on the crystal's structure and ground state.", "Started from a learned potential's guess instead, DFT relaxes the crystal into another form, with space group C2/m and 12.48 Å³ per atom, which is 98 meV per atom lower, and which the energy above the hull doesn't count.", "Without a U, the gap in r²SCAN of a compound with moments on an open d shell can be several times too narrow.", "The ground state leaves out spin–orbit coupling, which is strong on Ru, and can change or remove the moments, and with them the order and any gap."]}, "run_times": {"this_property": ["Our DFT code, r²SCAN single point with density of states (24 atoms, 96 k-points, 704-point k-mesh for the density of states, spin-polarised): 73 s on 16 vCPUs (AMD EPYC)."]}}